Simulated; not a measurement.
{"formula": "Sr5GeSb2", "space_group": "Pnma", "property": "band gap", "method": {"name": "HSE06, without phonons or spin–orbit coupling, but for the values that name the coupling", "program": "dft", "known_error": "In our tests on 27 semiconductors to which it gave under 1 eV, HSE06 missed the measured gap by 0.2 eV on average."}, "notes": ["The change that spin–orbit coupling makes to the gap is from HSE06 made self-consistent with it."], "structure": {"cell": {"a": 13.579, "b": 9.879, "c": 8.472}, "sites": [["Sr", "4c", 0.0002, 0.25, 0.0511], ["Sr", "4c", 0.1941, 0.25, 0.6571], ["Sr", "4c", 0.285, 0.25, 0.1794], ["Sr", "8d", 0.0838, 0.5248, 0.3306], ["Ge", "4c", 0.0064, 0.25, 0.4468], ["Sb", "8d", 0.1695, 0.0047, 0.9527]], "relaxed_in": "r²SCAN+rVV10", "starting_structure": "a calculated one from the Alexandria database"}, "values": {"band_gap_eV": 0.86, "gap_type": "direct", "valence_top_at": "Γ", "conduction_bottom_at": "Γ", "least_direct_gap_eV": 0.86, "band_gap_with_spin_orbit_eV": 0.81, "least_direct_gap_with_spin_orbit_eV": 0.81}, "ground_state": {"method": "r²SCAN+rVV10", "program": "dft", "energy_above_hull_meV_per_atom": 0, "band_gap_eV": 0.73, "band_gap_with_spin_orbit_eV": 0.69, "magnetic_order": "none"}, "run_times": {"this_property": ["HSE06 single point with band energies (32 atoms, 4 k-points, bands at 6 k-points): 37 s on 32 vCPUs (AMD EPYC).", "HSE06 single point (32 atoms, 4 k-points): 18 s on 32 vCPUs (AMD EPYC).", "HSE06+SOC single point (32 atoms, 4 k-points): 93 s on 32 vCPUs (AMD EPYC).", "Together these used 79 vCPU-minutes."]}}